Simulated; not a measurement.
{"formula": "MoOSeCl7", "space_group": "P-1", "property": "altermagnetism and spin splitting", "method": {"name": "r²SCAN+U+rVV10 (U = 2.7 eV on Mo)", "program": "dft", "known_error": "Its classing of a given order agreed with a second analysis for all 137 antiferromagnets in our tests, so it is as sure as the calculated order and structure."}, "notes": ["These values belong to the calculated collinear order, which may well not be the real one, and another order would have others.", "The remaining notes are on the crystal's structure and ground state.", "r²SCAN+U+rVV10 can choose the wrong magnetic order, or give one to a crystal that really has none.", "A U can give moments to a compound with one d electron that really has none, as it does the metal SrVO₃, and VO₂, whose ions really pair."], "caution": "The crystal's structure or ground state is in some doubt; see the notes after the results.", "values": {"is_altermagnet": false, "largest_spin_moment_within_a_sphere_μB": 0.39}, "structure": {"cell": {"a": 7.632, "b": 7.939, "c": 9.458, "alpha": 91.57, "beta": 67.35, "gamma": 72.24}, "sites": [["Mo", "2i", 0.1674, 0.1527, 0.1173], ["O", "2i", 0.0514, 0.7818, 0.8958], ["Se", "2i", 0.4968, 0.2637, 0.712], ["Cl", "2i", 0.1021, 0.2742, 0.3657], ["Cl", "2i", 0.1686, 0.8722, 0.204], ["Cl", "2i", 0.2089, 0.3459, 0.693], ["Cl", "2i", 0.2882, 0.3922, 0.0286], ["Cl", "2i", 0.3184, 0.8893, 0.5223], ["Cl", "2i", 0.4031, 0.9743, 0.866], ["Cl", "2i", 0.4332, 0.4924, 0.3266]], "relaxed_in": "r²SCAN+U+rVV10 (U = 2.7 eV on Mo)", "starting_structure": "a calculated one from the Materials Project"}, "ground_state": {"method": "r²SCAN+U+rVV10", "program": "dft", "energy_above_hull_meV_per_atom": 3, "magnetic_order": "antiferromagnetic", "kind_of_order_is_decided_in_this_method": false}, "notes_on_the_results": {"notes": ["In the calculated order, spins are opposed in all of the Mo–Mo pairs at 4.48 Å and in all at 5.02 Å. The real crystal's pattern can be another.", "It isn't an altermagnet, since an inversion takes one spin's atoms to the other's, which makes the two spins' bands the same at every k-point. None of the orders that were searched is one.", "The remaining notes are on the crystal's structure and ground state.", "The magnetic order is undecided, since the lowest states are too close to rank with confidence.", "The gap depends on the order: in r²SCAN+U+rVV10 and on the same k-points, another state, with a net moment of 1.0 μB per formula unit, has a gap that is 0.11 eV narrower.", "The gap in r²SCAN+U+rVV10 may be too narrow, but a U on Mo or W can also open a gap in a crystal that is really a metal."]}}